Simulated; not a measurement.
{"series": "Adatoms on Cu(111) with Pt in a quarter of its top layer", "what_changes": "the adatom", "about": "These values are gathered from the members' own records, and the series may have further members that aren't given here. A pair of members is compared in the methods that have both. The methods disagree on it if two put it in opposite orders, each by more than any stated margin, and it's otherwise too close to tell if one is within that margin. Signs are counted likewise. A percentage is null where the mean size is within the margin. Agreement between methods doesn't show that they're right.", "quantities": [{"quantity": "barrier for hopping, in the easiest direction, in eV", "methods_and_checks": ["Plane-wave PAW in the DFT code. Sites and paths were searched on a learned potential that was corrected to each member's first method, and were converged in every semilocal one, while any hybrid's values are single points. A barrier for hopping is the highest saddle on the lowest route that was found from the adatom's lowest site to a copy of it, less that site's energy. On flat faces, mostly of metals, r²SCAN+rVV10's barriers have a median error of 26% against 87 measurements, which misses our mark of 20%. No strained, capped, alloyed or partly covered metal was among them."], "members": [{"member": "Co", "r²SCAN+rVV10": 0.18, "PBEsol": 0.241, "RPBE": 0.244}, {"member": "Cu", "r²SCAN+rVV10": 0.108, "PBEsol": 0.114, "RPBE": 0.154}, {"member": "Mo", "r²SCAN+rVV10": 0.173, "PBEsol": 0.222, "RPBE": 0.259}, {"member": "Ru", "r²SCAN+rVV10": 0.137, "PBEsol": 0.17, "RPBE": 0.233}, {"member": "W", "note": "Its own record lists a doubt, and the adatom is only metastable on the surface. A rearranged structure has an adsorption energy of -5.21 eV in r²SCAN+rVV10.", "r²SCAN+rVV10": 0.197, "PBEsol": 0.131, "RPBE": 0.284}], "agreement": {"margin": 0.02, "all methods": {"on_each_member's_sign": {"agree": 5, "disagree": 0}, "on_each_pair's_order": {"agree": 4, "disagree": 3, "too_close_to_tell": 3}}, "PBEsol against r²SCAN+rVV10": {"on_each_member's_sign": {"agree": 5, "disagree": 0}, "on_each_pair's_order": {"agree": 5, "disagree": 2, "too_close_to_tell": 3}, "mean_difference": 0.0166, "mean_absolute_difference_as_percent_of_the_mean_size": 27.0, "mean_absolute_difference_in_changes_between_members_as_percent_of_their_mean_size": 134.4}, "RPBE against r²SCAN+rVV10": {"on_each_member's_sign": {"agree": 5, "disagree": 0}, "on_each_pair's_order": {"agree": 7, "disagree": 0, "too_close_to_tell": 3}, "mean_difference": 0.0758, "mean_absolute_difference_as_percent_of_the_mean_size": 47.7, "mean_absolute_difference_in_changes_between_members_as_percent_of_their_mean_size": 55.7}}}, {"quantity": "adsorption energy, in eV", "methods_and_checks": ["Plane-wave PAW in the DFT code. Sites and paths were searched on a learned potential that was corrected to each member's first method, and were converged in every semilocal one, while any hybrid's values are single points. An adsorption energy is from the clean slab and the free atom, and is negative where the atom binds. Against 26 measured adsorption energies of metal atoms, nearly all on metals, r²SCAN+rVV10's median error is 26% (0.53 eV; always guessing the measured median gives 15%), and it binds too strongly in 21. That misses our mark of 10%."], "members": [{"member": "Co", "r²SCAN+rVV10": -3.176, "PBEsol": -3.416, "RPBE": -2.459}, {"member": "Cu", "r²SCAN+rVV10": -3.121, "PBEsol": -3.062, "RPBE": -2.29}, {"member": "Mo", "r²SCAN+rVV10": -2.69, "PBEsol": -3.12, "RPBE": -2.211}, {"member": "Ru", "r²SCAN+rVV10": -3.447, "PBEsol": -3.933, "RPBE": -2.768}, {"member": "W", "note": "Its own record lists a doubt, and the adatom is only metastable on the surface. A rearranged structure has an adsorption energy of -5.21 eV in r²SCAN+rVV10.", "r²SCAN+rVV10": -3.464, "PBEsol": -4.042, "RPBE": -2.971}], "agreement": {"margin": 0.02, "all methods": {"on_each_member's_sign": {"agree": 5, "disagree": 0}, "on_each_pair's_order": {"agree": 8, "disagree": 1, "too_close_to_tell": 1}}, "PBEsol against r²SCAN+rVV10": {"on_each_member's_sign": {"agree": 5, "disagree": 0}, "on_each_pair's_order": {"agree": 8, "disagree": 1, "too_close_to_tell": 1}, "mean_difference": -0.335, "mean_absolute_difference_as_percent_of_the_mean_size": 11.3, "mean_absolute_difference_in_changes_between_members_as_percent_of_their_mean_size": 81.1}, "RPBE against r²SCAN+rVV10": {"on_each_member's_sign": {"agree": 5, "disagree": 0}, "on_each_pair's_order": {"agree": 9, "disagree": 0, "too_close_to_tell": 1}, "mean_difference": 0.64, "mean_absolute_difference_as_percent_of_the_mean_size": 20.1, "mean_absolute_difference_in_changes_between_members_as_percent_of_their_mean_size": 49.5}}}]}